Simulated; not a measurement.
{"formula": "C6H16CaN14O10", "space_group": "P-1", "property": "effective masses", "method": {"name": "r²SCAN+rVV10 without spin–orbit coupling or phonons, as the bare bands' conductivity masses, averaged over each edge's carriers at 300 K", "program": "The DFT code and BoltzTraP2 26.3.1", "known_error": "We have no test on crystals of molecules or on bands as narrow as its electrons', whose masses depend strongly on the functional, and whose real carriers often hop as small polarons."}, "notes": ["A carrier's mass is the harmonic mean over directions.", "The distance to the next band is the least at one k-point, among the states within 0.1 eV of the edge.", "A density-of-states mass gives the effective density of states at 300 K, and can lie under the conductivity mass where a band isn't parabolic.", "Values are capped at 50 mₑ. A heavier mass is only rough, and the interpolation's noise can make it far too light.", "Coordinates of k are in the reciprocal axes of the conventional cell."], "caution": "The crystal's structure or ground state is in some doubt; see the notes after the results.", "structure": {"cell": {"a": 5.561, "b": 9.204, "c": 10.007, "alpha": 102.26, "beta": 97.89, "gamma": 104.74}, "sites": [["Ca", "1a", 0, 0, 0], ["C", "2i", 0.0198, 0.3455, 0.6702], ["C", "2i", 0.2688, 0.3887, 0.7539], ["C", "2i", 0.3267, 0.8084, 0.4503], ["O", "2i", 0.0525, 0.7608, 0.0065], ["O", "2i", 0.1104, 0.8063, 0.3683], ["O", "2i", 0.1172, 0.2684, 0.3935], ["O", "2i", 0.186, 0.9762, 0.7994], ["O", "2i", 0.411, 0.1356, 0.1302], ["N", "2i", 0.1073, 0.5693, 0.3803], ["N", "2i", 0.3302, 0.6689, 0.4592], ["N", "2i", 0.3666, 0.4876, 0.1275], ["N", "2i", 0.3735, 0.282, 0.7879], ["N", "2i", 0.3986, 0.637, 0.1378], ["N", "2i", 0.4277, 0.5327, 0.8051], ["N", "2i", 0.48, 0.0613, 0.487], ["H", "2i", 0.0918, 0.3321, 0.0409], ["H", "2i", 0.0674, 0.8946, 0.7196], ["H", "2i", 0.0986, 0.3667, 0.3774], ["H", "2i", 0.1835, 0.722, 0.0507], ["H", "2i", 0.2384, 0.0759, 0.7745], ["H", "2i", 0.2984, 0.2847, 0.4176], ["H", "2i", 0.4888, 0.2483, 0.1595], ["H", "2i", 0.4509, 0.9088, 0.8462]], "relaxed_in": "r²SCAN+rVV10", "starting_structure": "a measured one from the Crystallography Open Database"}, "values": {"electron_mass_mₑ": 36, "electron_masses_by_direction_mₑ": {"at 30° from [111]": 15, "at 11° from [1−11]": "over 50", "at 20° from [10−1]": "over 50"}, "electron_density_of_states_mass_mₑ": 16, "effective_density_of_conduction_states_at_300_K_per_cm3": 1.7e+21, "conduction_bottom_at": "zone-boundary point k = (0.5, 0, −0.5)", "distance_to_the_next_conduction_band_eV": 1.99, "hole_mass_mₑ": 2.8, "hole_masses_by_direction_mₑ": {"at 5° from a": 1.1, "at 11° from the normal to the ac plane": 9.2, "at 11° from c": 28}, "hole_density_of_states_mass_mₑ": 3.7, "effective_density_of_valence_states_at_300_K_per_cm3": 1.8e+20, "valence_top_at": "zone-boundary point k = (0, 0, 0.5)", "distance_to_the_next_valence_band_eV": 0.6}, "ground_state": {"method": "r²SCAN+rVV10", "program": "dft", "energy_above_hull_meV_per_atom": 262, "magnetic_order": "none"}, "notes_on_the_results": {"notes": ["Electrons, whose edge lies at the zone-boundary point k = (0.5, 0, −0.5): 15.3 mₑ at 30° from [111], 95 at 11° from [1−11] and 120 at 20° from [10−1], with a harmonic mean of 35.7. Their density-of-states mass, with all bands and valleys, is 16.4 mₑ. At the edge's own wavevector, the next band lies 2.12 eV higher. Among the states within 0.1 eV of the edge, that vertical distance falls to about 1.99 eV.", "The remaining notes are on the crystal's structure and ground state.", "In our tests on crystals of molecules, so narrow a gap in r²SCAN+rVV10 was typically 25 to 40% narrower than HSE06's, which may itself be too narrow."]}, "run_times": {"this_property": ["r²SCAN+rVV10 single point with band energies, 5 runs (47 atoms, 24 k-points): from 13 s (bands at 68 k-points) to 29 s (bands at 320 k-points) on 16 vCPUs (AMD EPYC), summing to 2.0 min.", "BoltzTraP2, band interpolation and Boltzmann transport (47 atoms, 2 bands, 546 irreducible k-points): 5 s on 4 vCPUs (AMD EPYC).", "Together these used 33 vCPU-minutes."]}}